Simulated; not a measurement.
{"formula": "Nb3Pd2Cu", "space_group": "P4/mmm", "property": "optical response and colour of a metal", "method": {"name": "r²SCAN", "program": "dft", "known_error": "In our tests on 21 metals, its reflectance near 633 nm missed the measured one by 4 percentage points in the median, but by 19 to 28 in copper, TiN and AuAl₂, and in an earlier test by 38 in VN."}, "notes": ["The spectrum is that of independent particles, without local fields or spin–orbit coupling. The free electrons' damping isn't calculated, but taken as 0.1 eV. The transitions between bands are smeared by 0.1 eV, and their lifetimes, which would smooth peaks and dips, are left out.", "A reflectance is a flat surface's at normal incidence, and the colour is that of its mirror reflection in daylight. They and ε are means over polarisations. The film is free-standing and has that mean ε, and the sunlight is AM1.5G. The sphere is far smaller than the wavelength, and a value for a range is a mean over photon energy. The dip is the lowest clear local minimum from 390 to 750 nm, and its place is only rough.", "The lowest plasmon is taken as the first energy at which ε₁ rises through zero with an ε₂ under 2, or under 5 if that zero is sharp. The strongest peak of energy loss can lie far higher. Over 8 eV ε₁ often grazes zero, so the plasmon can be many eV wide, and another zero could have counted. Its energy hasn't been tested against measurement."], "values": {"unscreened_plasma_energy_of_free_electrons_eV": 5.93, "least_unscreened_plasma_energy_over_polarisations_eV": 4.94, "polarisation_of_plasmon_and_onset": "across c", "lowest_plasmon_eV": 12.85, "interband_onset_eV": null, "reflectance_percent": {"450 nm": 49, "550 nm": 60, "633 nm": 68, "650 nm": 69}, "permittivity_at_633_nm": {"ε1": -14, "ε2": 20}, "dip_in_reflectance": {"wavelength_nm": 450, "reflectance_percent": 49}, "interband_ε2": {"0.5 eV": 81, "0.75 eV": 76, "1 eV": 54, "1.25 eV": 40, "1.5 eV": 33, "2 eV": 19, "3 eV": 16, "5 eV": 9.8}, "plasmonic_quality_−ε1/ε2_at_633_nm": 0.69, "colour_CIELAB": {"L*": 82, "a*": 3, "b*": 11, "C*": 11}, "sunlight_absorbed_by_an_opaque_piece_percent": 32, "daylight_through_a_10_nm_film_percent": 25, "width_of_hyperbolic_range_eV": 0.0, "absorption_of_a_small_sphere_in_water_um2_per_um3": {"400 to 700 nm": 15, "700 to 1350 nm": 3.4}, "mean_interband_ε2_from_800_to_2500_nm": 55}, "structure": {"cell": {"a": 2.782, "c": 12.133}, "sites": [["Nb", "1a", 0, 0, 0], ["Nb", "2g", 0, 0, 0.3415], ["Pd", "2h", 0.5, 0.5, 0.1695], ["Cu", "1d", 0.5, 0.5, 0.5]], "relaxed_in": "r²SCAN", "starting_structure": "a calculated one from the Alexandria database"}, "ground_state": {"method": "r²SCAN", "program": "dft", "energy_above_hull_meV_per_atom": 62, "magnetic_order": "none"}, "notes_on_the_results": {"notes": ["The free electrons' plasma energy is 5.93 eV (6.4 across c and 4.9 along c). The plasmon is given for light polarised across c, where the crystal conducts best. With the transitions between bands, the lowest plasmon lies at 12.85 eV, where that polarisation's ε₁ rises through zero and ε₂, with the free electrons' part, is 1.6.", "Up to 8 eV, the mean ε₂ of the transitions between bands has a local peak of 17 at 3.3 eV. For light polarised across c, the ε₂ of the transitions between bands is already over 1 at 0.3 eV, the lowest energy that is looked at, so no onset is given. A clear window, in which it stays under 1 just above the plasmon, is looked for only where the plasmon lies under 5 eV.", "At 633 nm, by axis, ε is −17 + 23i across c and −6.8 + 15i along c. Depending on the polarisation, it reflects 72% across c and 60% along c, a contrast of 13 points by the unrounded values.", "The absorption of a small sphere of it in water has no strong, clear peak between 0.5 and 5 eV, but rises to 52 μm² per μm³ by 5 eV. The sphere's plasmon needs ε₁ near −3.5 and a small ε₂.", "From 2.45 eV to 3.87 eV, ε₁ is negative for one polarisation and positive for another, and that is the widest of several such stretches. But to count as hyperbolic it has to be larger in size than ε₂ in both, and no such range is 0.05 eV wide. Within that stretch it comes nearest at 3.60 eV, where ε is −5.8 + 16i across c and 4.2 + 13i along c."]}, "run_times": {"this_property": ["r²SCAN single point with independent-particle optics (6 atoms, 676 k-points, 338-point k-mesh for the optics, 103 bands, k·p interpolation between the k-points): 72 s on 4 vCPUs (AMD EPYC)."]}}